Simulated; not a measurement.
{"series": "Knocking atoms off bare Si(100), with buckled dimers (p(2×2)), then modified (added Cl: 16 in the cell, or 13.5 per nm²), along the normal", "what_changes": "the kicked atoms", "about": "These values are gathered from the members' own records, and the series may have further members that aren't given here. A pair of members is compared in the methods that have both. The methods disagree on it if two put it in opposite orders, each by more than any stated margin, and it's otherwise too close to tell if one is within that margin. Signs are counted likewise. A percentage is null where the mean size is within the margin. Agreement between methods doesn't show that they're right.", "quantities": [{"quantity": "the least kick that takes it off, in eV", "methods_and_checks": ["Molecular dynamics in r²SCAN in VASP, on few k-points, with each threshold found to within 3%. Where surfaces are compared, each has one site, chosen for its few bonds to the host, and beside a foreign atom if any is. It needn't be the easiest site. A group's atoms all get the same velocity, and the threshold for a recoil of just one of them could be quite different. A sample was searched again in other functionals. Three thresholds in r²SCAN were checked against electron-beam damage. A threshold's largest part is the energy to free an atom, which was checked by 24 elements' cohesive energies, without zero-point or spin–orbit terms. In r²SCAN those are a mean of 0.36 eV (6%) off, and the differences between elements 0.51 eV (25%), of which 94% have the right sign. The three thresholds meet the marks that were set beforehand, but those differences miss theirs, of 20%, so a comparison between elemental solids is rough."], "members": [{"member": "Cl from atom 86, with 1 bond to Si", "r²SCAN": 5.6}, {"member": "Si from atom 71, with 4 bonds to Cl and Si", "note": "The search was stopped unfinished, for want of computing time. A kick of 12.42 eV took the Si off, as SiCl₃. The threshold may be much lower."}, {"member": "SiCl₃ from atom 51, with 1 bond to Si", "note": "Si₂Cl₅ leaves. Its own record lists doubts.", "r²SCAN": 3.36}, {"member": "Si₂Cl₅ from atom 50, with 1 bond to Si", "note": "Its own record lists doubts.", "r²SCAN": 2.79}]}, {"quantity": "the frozen removal energy, in eV", "methods_and_checks": ["In VASP, on few k-points. The energy to take the kicked atoms far away with every atom frozen, theirs and the slab's, as single points on the r²SCAN structure. The slab and the free atoms are each neutral, and each the lowest that a few starting spins led to. The other methods start from r²SCAN's electronic states, and only rVV10 has long-range dispersion. Nothing relaxes, so it's more than a desorption energy. It can't be measured."], "members": [{"member": "Cl from atom 86, with 1 bond to Si", "r²SCAN": 4.35, "r²SCAN+rVV10": 4.43, "PBEsol": 4.61, "RPBE": 4.05, "HSE06": 4.34}, {"member": "Si from atom 71, with 4 bonds to Cl and Si", "r²SCAN": 12.55, "r²SCAN+rVV10": 12.68, "PBEsol": 12.62, "RPBE": 11.39, "HSE06": 12.84}, {"member": "SiCl₃ from atom 51, with 1 bond to Si", "note": "Its own record lists doubts.", "r²SCAN": 2.68, "r²SCAN+rVV10": 3.03, "PBEsol": 2.75, "RPBE": 2.05, "HSE06": 2.57}, {"member": "Si₂Cl₅ from atom 50, with 1 bond to Si", "note": "Its own record lists doubts.", "r²SCAN": 2.46, "r²SCAN+rVV10": 3.06, "PBEsol": 2.48, "RPBE": 1.46, "HSE06": 2.21}], "agreement": {"margin": 0.1, "all methods": {"on_each_member's_sign": {"agree": 4, "disagree": 0}, "on_each_pair's_order": {"agree": 5, "disagree": 0, "too_close_to_tell": 1}}, "r²SCAN+rVV10 against r²SCAN": {"on_each_member's_sign": {"agree": 4, "disagree": 0}, "on_each_pair's_order": {"agree": 5, "disagree": 0, "too_close_to_tell": 1}, "mean_difference": 0.29, "mean_absolute_difference_as_percent_of_the_mean_size": 5.3, "mean_absolute_difference_in_changes_between_members_as_percent_of_their_mean_size": 5.6}, "PBEsol against r²SCAN": {"on_each_member's_sign": {"agree": 4, "disagree": 0}, "on_each_pair's_order": {"agree": 6, "disagree": 0}, "mean_difference": 0.105, "mean_absolute_difference_as_percent_of_the_mean_size": 1.9, "mean_absolute_difference_in_changes_between_members_as_percent_of_their_mean_size": 2.3}, "RPBE against r²SCAN": {"on_each_member's_sign": {"agree": 4, "disagree": 0}, "on_each_pair's_order": {"agree": 6, "disagree": 0}, "mean_difference": -0.773, "mean_absolute_difference_as_percent_of_the_mean_size": 14.0, "mean_absolute_difference_in_changes_between_members_as_percent_of_their_mean_size": 9.2}, "HSE06 against r²SCAN": {"on_each_member's_sign": {"agree": 4, "disagree": 0}, "on_each_pair's_order": {"agree": 6, "disagree": 0}, "mean_difference": -0.02, "mean_absolute_difference_as_percent_of_the_mean_size": 3.0, "mean_absolute_difference_in_changes_between_members_as_percent_of_their_mean_size": 5.4}}}]}